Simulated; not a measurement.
{"series": "A molecule breaks one of a surface atom's bonds (the etchant: F₂; the proton's relay: none; the surface: Si₀.₅Ge₀.₅(100)-(2×1), with one H on each dimer atom; the site: 6; the atom's end groups: H; the atom's bonds to the solid: 3; the kind of bond: one to the solid)", "what_changes": "the bond", "about": "These values are gathered from the members' own records, and the series may have further members that aren't given here. A pair of members is compared in the methods that have both. The methods disagree on it if two put it in opposite orders, each by more than any stated margin, and it's otherwise too close to tell if one is within that margin. Signs are counted likewise. A percentage is null where the mean size is within the margin. Agreement between methods doesn't show that they're right.", "quantities": [{"quantity": "the reaction energy, in eV", "methods_and_checks": ["Plane-wave PAW DFT on slabs in VASP 6.6.1, with no zero-point terms. A learned potential proposed the structures, r²SCAN+rVV10 converged them, and any other method is a single point on those. Where 17 saddles from the same search were set against experiments, mostly for small molecules on silicon and metals, r²SCAN+rVV10's energy from the gas was off by 0.38 eV on average (70% of their mean size), and too low in 16. Against seven measured activation energies of eliminations from silanes, halodisilanes and germanes in the gas, r²SCAN+rVV10 with zero-point terms was off by 0.18 eV on average (8%), and missed our mark on the changes between like reactions (0.28 eV off, or about 100% of their mean size). On those molecules ωB97M-V (7%) and CCSD(T) (5%) met our marks. The highest step of one atom's removal didn't predict the measured activation energies of eight whole etches of Si and SiO₂, and missed our mark. Three of those, all by halogens or their atoms, had a stage for which no path to a stable product was found, and the other five were off by 0.8 eV on average (about 80%). These checks, and any counts of repeated searches, are from calculations in our DFT code, another code. The quickest 26 of 28 steps that were searched afresh in both codes had the same sort of outcome, though in one a search found only a part of the path. Their r²SCAN+rVV10 barriers and other energies differed by a mean 0.018 eV (under 2%), and by at most 0.05 eV but for two reaction energies (0.13 and 0.28 eV), whose searches probably found different products. The other 2 weren't compared. RPBE has no dispersion term, so can put a state that dispersion binds, as it does a large adsorbed molecule, far too high. The methods' agreement is therefore also counted without it."], "members": [{"member": "to *GeH (a dimer bond)", "note": "Its own record lists a doubt. A search for the etchant's first reaction there has a record of its own.", "r²SCAN+rVV10": -7.09, "HSE06-D3(BJ)": -6.91, "rev-vdW-DF2": -6.76, "RPBE": -6.22}, {"member": "to *Si (a back bond)", "note": "Its own record lists a doubt. A search for the etchant's first reaction there has a record of its own.", "r²SCAN+rVV10": -7.06, "HSE06-D3(BJ)": -6.82, "rev-vdW-DF2": -6.7, "RPBE": -6.16}], "agreement": {"margin": 0.03, "all methods but RPBE": {"on_each_member's_sign": {"agree": 2, "disagree": 0}, "on_each_pair's_order": {"agree": 0, "disagree": 0, "too_close_to_tell": 1}}, "all methods": {"on_each_member's_sign": {"agree": 2, "disagree": 0}, "on_each_pair's_order": {"agree": 0, "disagree": 0, "too_close_to_tell": 1}}, "HSE06-D3(BJ) against r²SCAN+rVV10": {"on_each_member's_sign": {"agree": 2, "disagree": 0}, "on_each_pair's_order": {"agree": 0, "disagree": 0, "too_close_to_tell": 1}, "mean_difference": 0.21, "mean_absolute_difference_as_percent_of_the_mean_size": 3.0, "mean_absolute_difference_in_changes_between_members_as_percent_of_their_mean_size": 200.0}, "rev-vdW-DF2 against r²SCAN+rVV10": {"on_each_member's_sign": {"agree": 2, "disagree": 0}, "on_each_pair's_order": {"agree": 0, "disagree": 0, "too_close_to_tell": 1}, "mean_difference": 0.345, "mean_absolute_difference_as_percent_of_the_mean_size": 4.9, "mean_absolute_difference_in_changes_between_members_as_percent_of_their_mean_size": 100.0}, "RPBE against r²SCAN+rVV10": {"on_each_member's_sign": {"agree": 2, "disagree": 0}, "on_each_pair's_order": {"agree": 0, "disagree": 0, "too_close_to_tell": 1}, "mean_difference": 0.885, "mean_absolute_difference_as_percent_of_the_mean_size": 12.5, "mean_absolute_difference_in_changes_between_members_as_percent_of_their_mean_size": 100.0}}}]}